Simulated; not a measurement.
{"formula": "Ca2MnGa3", "space_group": "P6_3/mmc", "property": "relaxed structure and formation energy", "method": {"name": "r²SCAN", "program": "dft", "known_error": "On magnetic metals in our tests, it missed measured formation enthalpies by 0.08 eV per atom and volumes by 2% on average. Its competing phases and elements may have used any of our builds. Put on one zero, their energies agreed within 0.13 meV per atom in nine of ten, but about one magnetic run in fifty ended in another state."}, "notes": ["A learned potential took the relaxation's first steps, and DFT finished it. No distortion of lower symmetry was looked for, except any that an order of spins or orbitals brings, so the crystal may be unstable against one.", "The hull is built from a list of measured and predicted phases of these elements, in the same method. Most of those were relaxed by a learned potential and then loosely by DFT, which in a few left the potential's cell as it was.", "In our tests the cohesive energies of 22 transition metals missed by 0.4 eV per atom on average, and a compound carries its elements' errors in proportion.", "The states at the Fermi level are averaged over about 0.1 eV.", "r²SCAN can give a metal moments that are too large, or that the real one lacks, and can choose the wrong order."], "caution": "Some of these results are doubtful; see the notes after them.", "structure": {"cell": {"a": 5.681, "c": 8.645}, "sites": [["Ca", "4f", "1/3", "2/3", 0.0584], ["Mn", "2a", 0, 0, 0], ["Ga", "6h", 0.8349, 0.6698, 0.25]], "relaxed_in": "r²SCAN", "before_relaxation": {"source": "a calculated one from the Alexandria database", "space_group": "P6_3/mmc", "cell": {"a": 5.697, "c": 8.643}, "sites": [["Ca", "4f", "1/3", "2/3", 0.0553], ["Mn", "2a", 0, 0, 0], ["Ga", "6h", 0.8387, 0.6774, 0.25]]}}, "values": {"formation_energy_eV_per_atom": -0.463, "energy_above_hull_meV_per_atom": 18, "cohesive_energy_eV_per_atom": 3.12, "band_gap_eV": 0.0, "states_at_fermi_level_per_eV_per_atom": 0.31, "unenhanced_sommerfeld_coefficient_mJ_per_K2_per_mol_of_atoms": 0.72, "density_g_per_cm3": 4.73, "volume_Å3_per_atom": 20.14, "magnetic_order": "antiferromagnetic", "kind_of_order_is_decided_in_this_method": true, "net_moment_μB_per_formula_unit": 0.0, "dimensions_of_bonding": 3, "is_polar": false, "nearest_neighbours_Å": {"Mn–Ga": 2.7, "Ca–Ga": 3.14}, "neighbours": {"Ca": "9 Ga (3 at 3.14 and 6 at 3.29 Å), 4 Ca (1 at 3.31 and 3 at 3.43 Å) and 3 Mn at 3.32 Å", "Mn": "6 Ga at 2.70 Å and 6 Ca at 3.32 Å [icosahedron]", "Ga": "2 Mn at 2.70 Å, 4 Ga (2 at 2.81 and 2 at 2.87 Å) and 6 Ca (2 at 3.14 and 4 at 3.29 Å) [icosahedron]"}, "lowest_mixture_of_other_formulas": [{"formula": "Ca3Ga5", "space_group": "Cmcm", "share_of_atoms": 0.667, "formation_energy_eV_per_atom": -0.588, "structure_is_from": "the Materials Project"}, {"formula": "CaGa", "space_group": "Cmcm", "share_of_atoms": 0.167, "formation_energy_eV_per_atom": -0.534, "structure_is_from": "the Materials Project"}, {"formula": "Mn", "share_of_atoms": 0.167}], "energy_above_that_mixture_meV_per_atom": 18}, "notes_on_the_results": {"notes": ["The formation energy is relative to fcc Ca, antiferromagnetic δ-Mn (lower in r²SCAN than its usual form) and α-Ga.", "Another structure of this formula, one built by analogy with a form of Mg₂MnGa₃, in space group Cmcm, lies 19 meV per atom above the crystal.", "A non-collinear magnetic order, of which none was calculated, is likely to be lower.", "In its magnetic order, a distortion strains the crystal by up to 0.3% and shifts atoms by up to 0.03 Å, which is averaged out in the structure that is given."]}, "run_times": {"relaxation_and_ground_state": ["The learned potential PET-OMat, first guess at the structure, which DFT may not use (12 atoms): 7 s on 4 vCPUs (AMD EPYC).", "r²SCAN single point, 5 runs (12 atoms, spin-polarised): from 9 s (48 k-points) to 19 s (294 k-points, light settings) on 4 vCPUs (AMD EPYC), summing to 79 s.", "r²SCAN single point, 8 runs (spin-polarised): from 6 s (12 atoms, 245 k-points, light settings) to 32 s (24 atoms, 200 k-points) on 16 vCPUs, summing to 2.5 min.", "r²SCAN relaxation, 4 runs (spin-polarised): from 10 s (12 atoms, 245 k-points, 6 steps) to 64 s (24 atoms, 90 k-points, 5 steps) on 16 vCPUs, summing to 1.9 min.", "r²SCAN single point with band energies (24 atoms, 200 k-points, bands at 108 k-points, spin-polarised): 73 s on 16 vCPUs (Intel Xeon).", "Together these used 95 vCPU-minutes."]}}